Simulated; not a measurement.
{"formula": "Ba2Pt3ZnGa4", "space_group": "P-4m2", "property": "optical response and colour of a metal", "method": {"name": "r²SCAN", "program": "dft", "known_error": "In our tests on 21 metals, its reflectance near 633 nm missed the measured one by 4 percentage points in the median, but by 19 to 28 in copper, TiN and AuAl₂, and in an earlier test by 38 in VN."}, "notes": ["The spectrum is that of independent particles, without local fields or spin–orbit coupling. The free electrons' damping isn't calculated, but taken as 0.1 eV. The transitions between bands are smeared by 0.1 eV, and their lifetimes, which would smooth peaks and dips, are left out.", "A reflectance is a flat surface's at normal incidence, and the colour is that of its mirror reflection in daylight. They and ε are means over polarisations. The film is free-standing and has that mean ε, and the sunlight is AM1.5G. The sphere is far smaller than the wavelength, and a value for a range is a mean over photon energy. The dip is the lowest clear local minimum from 390 to 750 nm, and its place is only rough.", "The lowest plasmon is taken as the first energy at which ε₁ rises through zero with an ε₂ under 2, or under 5 if that zero is sharp. The strongest peak of energy loss can lie far higher. Over 8 eV ε₁ often grazes zero, so the plasmon can be many eV wide, and another zero could have counted. Its energy hasn't been tested against measurement."], "structure": {"cell": {"a": 4.496, "c": 10.497}, "sites": [["Ba", "2g", 0, 0.5, 0.2487], ["Pt", "1a", 0, 0, 0], ["Pt", "2g", 0, 0.5, 0.6223], ["Zn", "1b", 0.5, 0.5, 0], ["Ga", "1c", 0.5, 0.5, 0.5], ["Ga", "1d", 0, 0, 0.5], ["Ga", "2g", 0, 0.5, 0.8761]], "relaxed_in": "r²SCAN", "starting_structure": "a calculated one from the Alexandria database"}, "values": {"unscreened_plasma_energy_of_free_electrons_eV": 4.28, "least_unscreened_plasma_energy_over_polarisations_eV": 2.91, "polarisation_of_plasmon_and_onset": "across c", "lowest_plasmon_eV": 11.74, "interband_onset_eV": null, "reflectance_percent": {"450 nm": 51, "550 nm": 62, "633 nm": 59, "650 nm": 60}, "permittivity_at_633_nm": {"ε1": -5.9, "ε2": 16}, "dip_in_reflectance": {"wavelength_nm": 410, "reflectance_percent": 43}, "interband_ε2": {"0.5 eV": 70, "0.75 eV": 47, "1 eV": 31, "1.25 eV": 23, "1.5 eV": 23, "2 eV": 16, "3 eV": 7.8, "5 eV": 6.1}, "plasmonic_quality_−ε1/ε2_at_633_nm": 0.37, "colour_CIELAB": {"L*": 82, "a*": -7, "b*": 8, "C*": 11}, "sunlight_absorbed_by_an_opaque_piece_percent": 36, "daylight_through_a_10_nm_film_percent": 28, "width_of_hyperbolic_range_eV": 0.0, "absorption_of_a_small_sphere_in_water_um2_per_um3": {"400 to 700 nm": 24, "700 to 1350 nm": 5.4}, "mean_interband_ε2_from_800_to_2500_nm": 36}, "ground_state": {"method": "r²SCAN", "program": "dft", "energy_above_hull_meV_per_atom": 43, "magnetic_order": "none"}, "notes_on_the_results": {"notes": ["The free electrons' plasma energy is 4.28 eV (4.8 across c and 2.9 along c). The plasmon is given for light polarised across c, where the crystal conducts best. With the transitions between bands, the lowest plasmon lies at 11.74 eV, where that polarisation's ε₁ rises through zero and ε₂, with the free electrons' part, is 1.1.", "Up to 8 eV, the mean ε₂ of the transitions between bands has a local peak of 7.3 at 4.4 eV. For light polarised across c, the ε₂ of the transitions between bands is already over 1 at 0.3 eV, the lowest energy that is looked at, so no onset is given. A clear window, in which it stays under 1 just above the plasmon, is looked for only where the plasmon lies under 5 eV.", "The absorption of a small sphere of it in water has no strong, clear peak between 0.5 and 5 eV, but rises to 78 μm² per μm³ by 5 eV. The sphere's plasmon needs ε₁ near −3.5 and a small ε₂.", "From 6.70 eV to 7.58 eV, ε₁ is negative for one polarisation and positive for another, and that is the widest of several such stretches. But to count as hyperbolic it has to be larger in size than ε₂ in both, and no such range is 0.05 eV wide. Within that stretch it comes nearest at 7.24 eV, where ε is −0.24 + 4.4i across c and 0.22 + 4.1i along c."]}, "run_times": {"this_property": ["r²SCAN single point with independent-particle optics (10 atoms, 294 k-points, 147-point k-mesh for the optics, 159 bands, k·p interpolation between the k-points): 1.7 min on 4 vCPUs (AMD EPYC)."]}}